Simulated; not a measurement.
{"formula": "Pd8Al21", "space_group": "I4_1/a", "property": "surface energy and work function", "of": {"face": "(1 0 1)", "termination": "Al, with PdAl2 at 0.61 Å beneath it as cut"}, "method": {"name": "r²SCAN on a slab", "program": "dft", "known_error": "In our r²SCAN tests, work functions were 0.2 eV too low on average and up to 0.7 (37 faces of 16 crystals), and five elements' mean surface energies within 21% of measurement; compounds' are untested."}, "notes": ["The surface stress is rough: in our test on one face of a metal, it went from 0.8 to 1.9 N/m with the mesh and the thickness.", "The cut isn't flat, but goes round some atoms.", "The cut breaks 27.5 Al–Al (2.67 to 3.25 Å) and 20.2 Pd–Al (2.56 to 3.07 Å) bonds per nm², for the two new faces together.", "The slab is bare and stoichiometric. A learned potential (PET-OMat) chose its cut and starting positions, from which r²SCAN relaxed it. A reconstruction may have been missed, and no other thickness was tried."], "caution": "Some of these results are doubtful; see the notes after them.", "values": {"surface_energy_J_per_m2": 1.33, "work_function_eV": 4.25, "tensile_surface_stress_averaged_over_directions_N_per_m": 1.7, "outer_atoms_move_out_from_slab_middle_A": {"Al": -0.4}}, "structure": {"origin_choice": 2, "cell": {"a": 12.979, "c": 10.684}, "sites": [["Pd", "16f", 0.0933, 0.1195, 0.9694], ["Pd", "16f", 0.0999, 0.4635, 0.6688], ["Al", "4a", 0, 0.25, 0.125], ["Al", "16f", 0.0088, 0.4679, 0.145], ["Al", "16f", 0.054, 0.1608, 0.7249], ["Al", "16f", 0.0711, 0.1565, 0.3524], ["Al", "16f", 0.0865, 0.498, 0.4267], ["Al", "16f", 0.2105, 0.032, 0.1493]], "relaxed_in": "r²SCAN", "starting_structure": "a calculated one from the Materials Project", "slab": {"atoms": 116, "thickness_A": 16.5, "surface_cell": {"a": 10.62, "b": 10.62, "gamma": 104.7}}}, "ground_state": {"method": "r²SCAN", "program": "dft", "energy_above_hull_meV_per_atom": 0, "magnetic_order": "none"}, "notes_on_the_results": {"notes": ["Relaxing moves Al atoms by up to 1.5 Å, so the values are of a face that has rearranged, and may no longer end as it was cut.", "Another cut of this face gives 1.36 J/m²."]}, "run_times": {"this_property": ["The learned potential PET-OMat, first guess at the structure, which DFT may not use (58 atoms): 13 s on 4 vCPUs (Intel Xeon).", "The learned potential PET-OMat, screening and relaxations of candidate slabs, 8 runs: from 7 s (at most 112 atoms) to 13 min (at most 200 atoms, 12 faces) on 16 vCPUs, summing to 19 min.", "r²SCAN relaxation in a fixed cell, 7 runs (116 atoms, cell with vacuum): from 2.2 min (16 k-points, 5 steps) to 4.0 min (16 k-points, 6 steps) on 16 vCPUs (AMD EPYC), summing to 21 min.", "r²SCAN single point, 10 runs: from 1.9 min (58 atoms, 288 k-points) to 4.9 min (116 atoms, 36 k-points, cell with vacuum) on 16 vCPUs (AMD EPYC), summing to 32 min.", "Together these used 19 vCPU-hours.", "These runs were for 7 cuts of its faces together."]}}